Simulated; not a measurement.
{"formula": "RbLaCdSe3", "space_group": "Cmcm", "property": "refractive index and optical absorption", "method": {"name": "r²SCAN+rVV10 by independent particles, moved to HSE06's gap, without excitons, local fields, phonons or spin–orbit coupling", "program": "dft", "known_error": "In our tests on 54 crystals with direct gaps over 1.2 eV, it missed the refractive index measured below the gap by 3% on average, while Abbe numbers were about a quarter too high, and absorption near the edge was often only half the measured."}, "notes": ["r²SCAN+rVV10 misplaces the f levels of La, so the transitions from or to them are unreliable.", "The onsets share the error of HSE06's gap. In our tests on 150 semiconductors to which it gave 1 to 4 eV, HSE06 missed the measured gap by 0.3 eV on average, and was up to about 1 eV too narrow in ionic ones.", "The remaining notes are on the crystal's structure and ground state.", "The gap in r²SCAN+rVV10 is typically 20 to 30% too narrow, by our tests."], "caution": "Some of these results are doubtful; see the notes after them.", "values": {"refractive_index_at_long_wavelengths": 2.3, "electronic_permittivity": 5.28, "refractive_index_at_589_nm": 2.44, "refractive_index_at_589_nm_by_polarisation": {"along a": 2.49, "along b": 2.36, "along c": 2.48}, "birefringence_at_long_wavelengths": 0.106, "birefringence_at_589_nm": 0.13, "abbe_number": 11, "onset_of_direct_absorption_at_1_per_μm_eV": 3.01, "onset_above_band_gap_eV": 0.07, "onset_of_direct_absorption_at_10_per_μm_eV": 3.66, "direct_absorption_at_589_nm_per_μm": 0, "efficiency_of_an_ideal_solar_cell_0.5_μm_thick_by_direct_absorption_percent": 4.4}, "structure": {"cell": {"a": 4.414, "b": 14.943, "c": 11.518}, "sites": [["Rb", "4c", 0, 0.2546, 0.25], ["La", "4a", 0, 0, 0], ["Cd", "4c", 0, 0.5381, 0.25], ["Se", "4c", 0, 0.9323, 0.25], ["Se", "8f", 0, 0.3694, 0.5583]], "relaxed_in": "r²SCAN+rVV10", "starting_structure": "a calculated one from the Alexandria database"}, "ground_state": {"method": "r²SCAN+rVV10", "program": "dft", "energy_above_hull_meV_per_atom": 11, "magnetic_order": "none"}, "notes_on_the_results": {"notes": ["Every transition is moved up by 0.47 eV, which makes the least direct gap 2.94 eV, as in HSE06. That is also its band gap.", "The transition across r²SCAN+rVV10's least direct gap, at Γ, is allowed: its Kane energy 2|p|²/m is 3.34 eV, as a mean over polarisations (4.1 along a, 5.9 along b and 0.00 along c). That is summed over the 2 transitions within about 0.03 eV of the lowest. Another strong transition lies only 0.14 eV higher, and isn't counted.", "Some polarisation reaches 1 per μm at 2.98 eV, and at 3.12 eV all of them do, a spread of 0.14 eV. By axis, it is first reached at 2.99 eV along a, 2.98 eV along b and 3.12 eV along c.", "Up to 10 eV, the mean ε₂, smoothed by 0.1 eV, has peaks of 8.5 at 5.1 eV and 7.3 at 6.5 eV.", "Sunlight (AM1.5G) offers 2.2 mA/cm² above the band gap of 2.94 eV, of which a film 500 nm thick on a mirror, with no reflection at its front, absorbs 1.8. With only the radiative loss of a perfect absorber with that gap, a film's efficiency would be 4.4%.", "Spin–orbit coupling, which is left out, narrows the least direct gap by 0.14 eV, and may move the onsets by as much."]}, "run_times": {"this_property": ["HSE06 single point with band energies (12 atoms, 24 k-points, bands at 4 k-points): 39 s on 16 vCPUs (Intel Xeon).", "r²SCAN+rVV10 single point with independent-particle optics (12 atoms, 81 k-points, 179 bands, k·p interpolation between the k-points): 3.0 min on 4 vCPUs (Intel Xeon).", "r²SCAN+rVV10 single point with independent-particle optics (12 atoms, 81 k-points, 1 k-point for the optics, 48 empty bands): 36 s on 4 vCPUs (Intel Xeon).", "Together these used 25 vCPU-minutes."]}}